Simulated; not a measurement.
{"formula": "Hf3Ti2Ge3", "space_group": "P6_3/mcm", "property": "relaxed structure and formation energy", "method": {"name": "r²SCAN", "program": "dft", "known_error": "On alloys and other crystals with few anions or none in our tests, it missed measured formation enthalpies by 0.05 eV per atom and volumes by 1.5% on average. Its competing phases and elements may have used any of our builds. Put on one zero, their energies agreed within 0.13 meV per atom in nine of ten, but about one magnetic run in fifty ended in another state."}, "notes": ["A learned potential took the relaxation's first steps, and DFT finished it. No distortion of lower symmetry was looked for, except any that an order of spins or orbitals brings, so the crystal may be unstable against one.", "The values with spin–orbit coupling rest on a further run, with no atom moved. All the others leave it out.", "The hull is built from a list of measured and predicted phases of these elements, in the same method. Most of those were relaxed by a learned potential and then loosely by DFT, which in a few left the potential's cell as it was.", "In our tests the cohesive energies of 22 transition metals missed by 0.4 eV per atom on average, and a compound carries its elements' errors in proportion.", "The states at the Fermi level are averaged over about 0.1 eV.", "The formation energy is relative to hcp Hf, ω-Ti (lower in r²SCAN than its usual form) and diamond Ge.", "Our list of phases has no other structure of this formula, so none was compared."], "values": {"formation_energy_eV_per_atom": -0.81, "energy_above_hull_meV_per_atom": 0, "cohesive_energy_eV_per_atom": 5.82, "band_gap_eV": 0.0, "states_at_fermi_level_per_eV_per_atom": 0.43, "unenhanced_sommerfeld_coefficient_mJ_per_K2_per_mol_of_atoms": 1.01, "density_g_per_cm3": 10.02, "volume_Å3_per_atom": 17.59, "magnetic_order": "none", "formation_energy_with_spin_orbit_eV_per_atom": -0.811, "band_gap_with_spin_orbit_eV": 0.0, "states_at_fermi_level_with_spin_orbit_per_eV_per_atom": 0.44, "dimensions_of_bonding": 3, "is_polar": false, "nearest_neighbours_Å": {"Ti–Ti": 2.67, "Hf–Ge": 2.71}, "neighbours": {"Hf": "5 Ge (2 at 2.71, 1 at 2.76 and 2 at 2.90 Å), 4 Ti at 3.26 Å and 6 Hf (4 at 3.31 and 2 at 3.39 Å)", "Ti": "2 Ti at 2.67 Å, 6 Ge at 2.74 Å and 6 Hf at 3.26 Å", "Ge": "5 Hf (2 at 2.71, 1 at 2.76 and 2 at 2.90 Å), 4 Ti at 2.74 Å and 2 Ge at 3.12 Å"}, "lowest_mixture_of_other_formulas": [{"formula": "Hf5Ti5Ge6", "space_group": "Amm2", "share_of_atoms": 0.8, "formation_energy_eV_per_atom": -0.797, "structure_is_from": "Alexandria"}, {"formula": "Hf3Ge2", "space_group": "P4/mbm", "share_of_atoms": 0.125, "formation_energy_eV_per_atom": -0.759, "structure_is_from": "the Materials Project"}, {"formula": "Hf2Ge", "space_group": "I4/mcm", "share_of_atoms": 0.075, "formation_energy_eV_per_atom": -0.718, "structure_is_from": "the Materials Project"}], "energy_above_that_mixture_meV_per_atom": -24}, "structure": {"cell": {"a": 7.806, "c": 5.332}, "sites": [["Hf", "6g", 0.2508, 0, 0.25], ["Ti", "4d", "1/3", "2/3", 0], ["Ge", "6g", 0.6042, 0, 0.25]], "relaxed_in": "r²SCAN", "before_relaxation": {"source": "a calculated one from the Open Quantum Materials Database", "space_group": "P6_3/mcm", "cell": {"a": 7.831, "c": 5.339}, "sites": [["Hf", "6g", 0.2499, 0, 0.25], ["Ti", "4d", "1/3", "2/3", 0], ["Ge", "6g", 0.6035, 0, 0.25]]}}, "notes_on_the_results": {"notes": ["The relaxed crystal is itself among the listed phases, one from OQMD.", "No lower state came from starting with parallel or opposed spins."]}, "run_times": {"relaxation_and_ground_state": ["The learned potential PET-MAD, first guess at the structure, which DFT may not use (16 atoms): 17 s on 4 vCPUs (AMD EPYC).", "r²SCAN single point, 12 runs: from 12 s (16 atoms, 252 k-points, light settings) to 3.0 min (32 atoms, 100 k-points, spin-polarised, light settings) on 4 vCPUs, summing to 9.4 min.", "r²SCAN single point (32 atoms, 126 k-points, spin-polarised, light settings): 4 s on one H100 GPU.", "r²SCAN relaxation (16 atoms, 175 k-points, 5 steps): 52 s on 4 vCPUs (Intel Xeon Platinum 8259CL).", "r²SCAN single point with band energies (16 atoms, 200 k-points, bands at 104 k-points): 38 s on 4 vCPUs (Intel Xeon 6975P-C).", "r²SCAN single point with density of states (16 atoms, 96 k-points, 768-point k-mesh for the density of states): 21 s on 4 vCPUs (AMD EPYC 9R45).", "r²SCAN+SOC single point with density of states (16 atoms, 96 k-points, 768-point k-mesh for the density of states): 3.9 min on 4 vCPUs (Intel Xeon Platinum 8488C).", "Together these used 62 vCPU-minutes and 4 s of an H100."]}}